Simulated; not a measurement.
{"formula": "Nb5Zn", "space_group": "Cmmm", "property": "orbital make-up of the electronic states", "method": {"name": "r²SCAN, with Löwdin's projections of the states", "program": "our DFT code", "known_error": "In our tests on 61 crystals, our DFT code and VASP agreed within 0.05 eV on a centre and 1 point on a share nine times in ten, but another choice of orbitals often changes a share by 10 to 60% of itself, and typically moves a centre by 0.1 eV, or by 0.3 for an early metal's d and 0.7 for a metal's p."}, "notes": ["Our DFT code projects the states on free atoms' orbitals, made orthogonal by Löwdin's method, and our own script averages over energy, so counts and shares are approximate.", "A shell's centre is the mean energy of the middle 80% of its filled states, over all its element's atoms, and its marks are the means around their 10% and 90% points. Its count includes its share of the bonds, so a formally empty shell has one too.", "In our tests against measurement (in arXiv:1505.05245 and arXiv:2007.11150), r²SCAN put the d states of Zn and Cd 1.6 to 3.2 eV too high.", "Energies are from the Fermi level, and states are counted down to −17 eV. A shell may have gaps between its marks, so its centre is a mean and needn't be a level. Weight in a distant band can pull a mark far out, and the centre too.", "Densities of states are of both spins, and are converged to about 5%, except beside narrow peaks and in dips. Those at the Fermi level are averaged over about 0.1 eV, so beside a steep edge they take in its tail.", "The rest of the states lies in shells that aren't named, such as most elements' outer s, or in no orbital, as between the atoms. Most metals' empty p shells aren't projected on, so their neighbours' counts and shares take in part of that weight."], "caution": "The crystal's structure or ground state is in some doubt; see the notes after the results.", "values": {"filled_shells": {"Nb 4d": {"electrons_per_atom": 4.3, "centre_eV": -1.76, "lower_mark_eV": -3.5, "upper_mark_eV": -0.4}, "Zn 3d": {"electrons_per_atom": 9.9, "centre_eV": -7.07, "lower_mark_eV": -7.2, "upper_mark_eV": -7.0}}, "states_at_the_fermi_level_per_eV_per_atom": 0.98, "mean_states_per_eV_per_atom_in_ranges_from_the_fermi_level": {"−1.5 to 0 eV": 1.23, "−0.3 to 0 eV": 1.13, "0 to 0.3 eV": 0.84, "0 to 1.5 eV": 0.66}, "shares_at_the_fermi_level_percent": {"Nb 4d": 84, "the rest": 15}, "states_at_the_fermi_level_per_eV_per_atom_of_its_element": {"Nb 4d": 0.99, "Zn 3d": 0.028}}, "structure": {"cell": {"a": 4.497, "b": 13.507, "c": 3.428}, "sites": [["Nb", "2a", 0, 0, 0], ["Nb", "4i", 0, 0.3322, 0], ["Nb", "4j", 0, 0.1606, 0.5], ["Zn", "2c", 0.5, 0, 0.5]], "relaxed_in": "r²SCAN", "starting_structure": "a calculated one from the Alexandria database"}, "ground_state": {"method": "r²SCAN", "program": "our DFT code", "energy_above_hull_meV_per_atom": 52, "magnetic_order": "none"}, "notes_on_the_results": {"notes": ["Within 1.5 eV of the Fermi level the density of states, per eV and atom and averaged over about 0.1 eV, is highest (1.59) at −1.30 eV. It stays above half of that from −2.12 to +0.18 eV, which reaches beyond those 1.5 eV. Within 1.5 eV of the Fermi level it is lowest (0.52) at +1.15 eV.", "The remaining notes are on the crystal's structure and ground state.", "Another structure of this formula, one from Alexandria in space group P4/mmm, lies 20 meV per atom below the crystal."]}, "run_times": {"this_property": ["Our DFT code, r²SCAN single point with density of states (6 atoms, 640 k-points, 4,864-point k-mesh for the density of states): 20 s on 16 vCPUs (AMD EPYC)."]}}